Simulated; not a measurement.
{"formula": "CrVSe4", "space_group": "P-6m2", "property": "refractive index and optical absorption", "method": {"name": "r²SCAN+rVV10 by independent particles, moved to HSE06's gap, without excitons, local fields, phonons or spin–orbit coupling", "program": "dft", "known_error": "We have no test on magnets, and in our tests on 54 other crystals with direct gaps over 1.2 eV, it missed the refractive index measured below the gap by 3% on average."}, "notes": ["In a magnet one shift for all transitions is crude, and those within an ion's own shell, which colour many such crystals, are missing. Its magnetic order, with its orbitals, has less symmetry than the given structure, and so adds to any difference between polarisations. Domains, or warmth, would average that part out. Local fields would lower the index and the absorption most for light polarised perpendicular to its layers. In our tests on four layered semiconductors, that index less the one within the layers was 0.2 to 0.6 too high, so a large birefringence may be half the real one, and a small one many times too small or of the wrong sign.", "HSE06 can open a false gap in a magnetic chalcogenide, pnictide or intermetallic compound of V, Cr, Fe, Co or Ni that is really a metal, or make a real gap far too wide: in one of our tests three times the measured one.", "The onsets share the error of HSE06's gap. In our tests on 44 magnetic insulators of 3d metals, HSE06 missed the measured gap, mostly an edge of absorption, by 0.7 eV on average, and was usually too wide.", "The remaining notes are on the crystal's structure and ground state.", "r²SCAN+rVV10 can choose the wrong magnetic order, or give one to a crystal that really has none."], "caution": "Some of these results are doubtful; see the notes after them.", "values": {"refractive_index_at_long_wavelengths": 4.53, "electronic_permittivity": 20.5, "refractive_index_at_589_nm": 3.81, "refractive_index_at_589_nm_by_polarisation": {"across c": 3.92, "along c": 3.57}, "birefringence_at_long_wavelengths": 1.742, "birefringence_at_589_nm": 0.68, "abbe_number": null, "onset_of_direct_absorption_at_1_per_μm_eV": 0.59, "onset_above_band_gap_eV": 0.36, "onset_of_direct_absorption_at_10_per_μm_eV": 0.66, "direct_absorption_at_589_nm_per_μm": 30, "efficiency_of_an_ideal_solar_cell_0.5_μm_thick_by_direct_absorption_percent": 1.9}, "structure": {"cell": {"a": 3.318, "c": 12.857}, "sites": [["Cr", "1a", 0, 0, 0], ["V", "1d", "1/3", "2/3", 0.5], ["Se", "2g", 0, 0, 0.3766], ["Se", "2h", "1/3", "2/3", 0.1217]], "relaxed_in": "r²SCAN+rVV10", "starting_structure": "a calculated one from the Open Quantum Materials Database"}, "ground_state": {"method": "r²SCAN+rVV10", "program": "dft", "energy_above_hull_meV_per_atom": 87, "magnetic_order": "ferrimagnetic", "kind_of_order_is_decided_in_this_method": false}, "notes_on_the_results": {"notes": ["Every transition is moved up by 0.01 eV, which makes the least direct gap 0.57 eV, as in HSE06. The band gap in HSE06 is 0.22 eV, and without phonons nothing is absorbed between the two.", "The transition across r²SCAN+rVV10's least direct gap is weak: its Kane energy 2|p|²/m is 0.05 eV, as a mean over polarisations (0.03 across c and 0.10 along c). That is summed over the 3 transitions within about 0.03 eV of the lowest. The first transition at that point whose mean Kane energy is 1 eV or more lies 0.14 eV higher. But absorption is strong just above that gap, so the transition across the least direct gap doesn't describe the edge.", "Some polarisation reaches 1 per μm at 0.58 eV, and at 0.67 eV all of them do, a spread of 0.09 eV. By axis, it is first reached at 0.58 eV across c and 0.67 eV along c.", "Up to 8 eV, the mean ε₂, smoothed by 0.1 eV, has peaks of 20 at 0.8 eV, 12 at 2.3 eV and 16 at 3.5 eV.", "Light of 589 nm lies above the direct gap, so the index there is the real part of a complex one, which we haven't tested and which can change fast with the wavelength. The mean index doesn't rise from 656 nm to 486, where it is 4.04 and 3.26, so it has no Abbe number.", "Sunlight (AM1.5G) offers 69.0 mA/cm² above the band gap of 0.22 eV, of which a film 500 nm thick on a mirror, with no reflection at its front, absorbs 63.1 by direct transitions. With only the radiative loss of a perfect absorber with that gap, a film's efficiency would be 1.9%.", "The order of its spins splits polarisations that the given structure makes alike, so the spread of the onsets is unsure, and the birefringence may owe something to that order.", "The remaining notes are on the crystal's structure and ground state.", "The magnetic order is undecided, since the states that were compared may fill their orbitals differently.", "In its magnetic order, a distortion strains the crystal by up to 0.3% and shifts atoms by up to 0.01 Å, which is averaged out in the structure that is given.", "Calculated moments can open a gap as narrow as this crystal's in one that is really a metal, as r²SCAN's do in TaSe₂, though a real gap may also be wider."]}, "run_times": {"this_property": ["HSE06 single point with band energies, 4 runs (24 atoms, 18 k-points, spin-polarised): from 3.1 min (bands at 6 k-points) to 3.6 min (bands at 12 k-points) on 32 vCPUs (AMD EPYC), summing to 13 min.", "PBEsol+U single point, 4 runs (24 atoms, 8 k-points, spin-polarised): 21 to 49 s each on 4 vCPUs (AMD EPYC), summing to 2.2 min.", "PBEsol+U search for the lowest filling of the orbitals (24 atoms, 8 k-points, spin-polarised, light settings): 6.5 min on 16 vCPUs (AMD EPYC).", "r²SCAN+rVV10 single point with independent-particle optics (24 atoms, 80 k-points, 40-point k-mesh for the optics, 318 bands, k·p interpolation between the k-points, spin-polarised): 3.0 min on 16 vCPUs (AMD EPYC).", "r²SCAN+rVV10 single point with independent-particle optics (24 atoms, 80 k-points, 1 k-point for the optics, 74 empty bands, spin-polarised): 3.3 min on 16 vCPUs (AMD EPYC).", "Together these used 11 vCPU-hours."]}}